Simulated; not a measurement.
{"formula": "C5H9FN2O3", "space_group": "P2_12_12_1", "property": "relaxed structure and formation energy", "method": {"name": "r²SCAN+rVV10", "program": "dft", "known_error": "On molecular and organic crystals with hydrogen in our tests, none with a Hubbard U, it put 14 formation energies 0.1 eV per atom below their measured enthalpies, and made volumes 5% too small, on average. Its competing phases and elements may have used any of our builds. Put on one zero, their energies agreed within 0.13 meV per atom in nine of ten, but about one magnetic run in fifty ended in another state."}, "notes": ["The hull is built from a list of measured and predicted phases of these elements, in the same method. Most of those were relaxed by a learned potential and then loosely by DFT, which in a few left the potential's cell as it was.", "The formation energy leaves out zero-point energy, which matters with so much hydrogen, and in our tests those of compounds rich in N–H bonds lay 0.06 to 0.19 eV per atom below their measured enthalpies.", "The cohesive energy is relative to free atoms, and not to free molecules.", "An organic compound can lie far above the hull and still keep, since its bonds change only over high barriers.", "The groups are judged by their atoms' distances, and leave out bonds to metals.", "A label such as C1 counts that element's sites, in the structure's order.", "The formation energy is relative to graphite, H₂ molecules, O₂ molecules, N₂ molecules and F₂ molecules.", "Our list of phases has no other structure of this formula, so none was compared.", "In a crystal of molecules, the gap in r²SCAN+rVV10 was typically 35 to 45% narrower than by G₀W₀ in our tests."], "values": {"formation_energy_eV_per_atom": -0.607, "energy_above_hull_meV_per_atom": 164, "cohesive_energy_eV_per_atom": 4.54, "band_gap_eV": 5.03, "gap_is_direct": false, "least_direct_gap_eV": 5.05, "density_g_per_cm3": 1.51, "volume_Å3_per_atom": 9.0, "magnetic_order": "none", "covalent_groups_of_non_metals_per_formula_unit": {"C5H9FN2O3": 1}, "dimensions_of_bonding": 0, "is_polar": false, "nearest_neighbours_Å": {"H–N": 1.02, "C–H": 1.09, "C–O": 1.25, "C–F": 1.41}, "neighbours": {"C1": "1 H at 1.09 Å, 1 F at 1.41 Å and 2 C at 1.51 and 1.52 Å", "C2": "1 O at 1.25 Å, 1 N at 1.32 Å (O–C–N 124°) and 1 C at 1.51 Å", "C3": "2 O at 1.25 and 1.27 Å (125° apart) and 1 C at 1.53 Å", "C4": "1 H at 1.09 Å, 1 N at 1.48 Å and 2 C at 1.53 Å", "C5": "2 H at 1.09 and 1.10 Å (107° apart) and 2 C at 1.52 and 1.53 Å (C–C–C 114°)", "H1, H3, H6 and H7": "1 C at 1.09 to 1.10 Å", "H2, H4, H8 and H9": "1 N at 1.02 to 1.04 Å, facing 1 O at 1.76 to 1.82 Å (N–H···O 148 to 172°)", "H5": "1 N at 1.05 Å, facing 1 O at 1.74 Å (N–H···O 175°)", "O1, O2 and O3": "1 C at 1.25 to 1.27 Å", "N1": "2 H at 1.02 and 1.03 Å (120° apart) and 1 C at 1.32 Å", "N2": "3 H (2 at 1.04 and 1 at 1.05 Å) and 1 C at 1.48 Å", "F": "1 C at 1.41 Å"}, "lowest_mixture_of_other_formulas": [{"formula": "NH4HCO3", "space_group": "Pccn", "share_of_atoms": 0.5, "formation_energy_eV_per_atom": -0.965, "structure_is_from": "the Materials Project"}, {"formula": "NH4F", "space_group": "P-43m", "share_of_atoms": 0.3, "formation_energy_eV_per_atom": -0.962, "structure_is_from": "our own calculations"}, {"formula": "C", "share_of_atoms": 0.2}], "energy_above_that_mixture_meV_per_atom": 164}, "measured": ["Measured at 143 K: a = 4.999 Å, b = 9.208 Å and c = 16.145 Å (Journal of the American Chemical Society, 2011; COD 4105540). The relaxed volume is 3.1% smaller. In the measured cell, the relaxed fractional coordinates put every atom but H within 0.15 Å of its measured place, and every H within 0.25 Å. A measured place of H is often rough, above all where it was found with X-rays, which hardly see H and put it too near the atom that it is bonded to.", "Measured: volume 9.29 Å³/atom (143 K, diffraction)."], "structure": {"cell": {"a": 4.975, "b": 9.073, "c": 15.956}, "sites": [["C", "4a", 0.0632, 0.1067, 0.4108], ["C", "4a", 0.0873, 0.0451, 0.4985], ["C", "4a", 0.1456, 0.8302, 0.7378], ["C", "4a", 0.1473, 0.0497, 0.2564], ["C", "4a", 0.1634, 0.9954, 0.3473], ["H", "4a", 0.0543, 0.592, 0.2564], ["H", "4a", 0.0289, 0.8494, 0.2092], ["H", "4a", 0.0406, 0.8957, 0.3529], ["H", "4a", 0.1173, 0.4608, 0.9036], ["H", "4a", 0.1257, 0.1294, 0.7133], ["H", "4a", 0.13, 0.0347, 0.8631], ["H", "4a", 0.1758, 0.21, 0.4075], ["H", "4a", 0.189, 0.9523, 0.138], ["H", "4a", 0.1798, 0.4745, 0.4865], ["O", "4a", 0.051, 0.3585, 0.8077], ["O", "4a", 0.1831, 0.9712, 0.0283], ["O", "4a", 0.1907, 0.7076, 0.7733], ["N", "4a", 0.1348, 0.5099, 0.9612], ["N", "4a", 0.1893, 0.9212, 0.2007], ["F", "4a", 0.2072, 0.6401, 0.107]], "relaxed_in": "r²SCAN+rVV10", "before_relaxation": {"source": "a measured one from the Crystallography Open Database", "space_group": "P2_12_12_1", "cell": {"a": 4.999, "b": 9.208, "c": 16.145}, "sites": [["C", "4a", 0.069, 0.0975, 0.4125], ["C", "4a", 0.0894, 0.0331, 0.4987], ["C", "4a", 0.1472, 0.8321, 0.7407], ["C", "4a", 0.149, 0.048, 0.2587], ["C", "4a", 0.166, 0.9907, 0.348], ["H", "4a", 0.025, 0.5842, 0.2525], ["H", "4a", 0.049, 0.855, 0.2078], ["H", "4a", 0.053, 0.906, 0.3537], ["H", "4a", 0.111, 0.455, 0.9139], ["H", "4a", 0.147, 0.122, 0.7117], ["H", "4a", 0.154, 0.028, 0.8598], ["H", "4a", 0.173, 0.192, 0.4114], ["H", "4a", 0.199, 0.948, 0.1485], ["H", "4a", 0.218, 0.492, 0.4859], ["O", "4a", 0.0478, 0.3586, 0.8046], ["O", "4a", 0.1847, 0.982, 0.0288], ["O", "4a", 0.1937, 0.7117, 0.7762], ["N", "4a", 0.1303, 0.4946, 0.963], ["N", "4a", 0.1915, 0.9229, 0.2017], ["F", "4a", 0.1992, 0.633, 0.1043]]}}, "notes_on_the_results": {"notes": ["DFT reaches this structure both by itself and after a learned potential has taken the relaxation's first steps. No distortion of lower symmetry was looked for, except any that an order of spins or orbitals brings, so the crystal may be unstable against one.", "The strongest bonds, judged by their lengths, form separate C₅H₉O₃N₂F groups, and the shortest contact between those is H–O at 1.74 Å. Between atoms other than H it is O–N at 2.74 Å.", "The NH₄F in the mixture lies 11 meV per atom below a measured form, which is in space group P6_3mc (COD 2107259).", "No moments survive from a start with parallel spins.", "The band gap is indirect, from a point near k = (0, 0.3, 0) to Γ. At their nearest, the two edges' k-points lie 0.21 Å⁻¹ apart. The least direct gap lies at a point near k = (0, 0.17, 0). Here k is in the reciprocal axes of the conventional cell."]}, "run_times": {"relaxation_and_ground_state": ["The learned potential PET-MAD, first guess at the structure, which DFT may not use (80 atoms): 22 s on 4 vCPUs (AMD EPYC).", "r²SCAN+rVV10 single point, 2 runs (80 atoms, 12 k-points, spin-polarised): 25 to 26 s each on 16 vCPUs (Intel Xeon).", "r²SCAN+rVV10 relaxation, 4 runs (80 atoms): from 34 s (12 k-points, 10 steps) to 58 s (12 k-points, 13 steps) on 16 vCPUs (Intel Xeon), summing to 3.1 min.", "r²SCAN+rVV10 single point with band energies, 2 runs (80 atoms, 16 k-points): 21 s (bands at 11 k-points) and 22 s (bands at 37 k-points) on 16 vCPUs.", "Together these used 76 vCPU-minutes."]}}